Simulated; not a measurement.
{"formula": "MgCoIrGa", "space_group": "F-43m", "property": "magnetic ground state among collinear orders", "method": {"name": "r²SCAN", "program": "dft", "known_error": "On metals of V to Ni other than oxides and halides in our tests, it told rightly whether a magnet has a net moment or is an antiferromagnet in 82 of 96, made strong magnets' net moments 14% too large on average, and gave moments to 13 of 22 that have no magnetic order. Its competing phases and elements may have used any of our builds. Put on one zero, their energies agreed within 0.13 meV per atom in nine of ten, but about one magnetic run in fifty ended in another state."}, "notes": ["The moments are spins alone, and a site's is that within a sphere whose radius is about 0.4 of its atom's shortest bond.", "The values with spin–orbit coupling rest on a further run, with no atom moved and the spins started along c. All the others leave it out.", "r²SCAN puts the magnetic metals Cr, Fe and Co too low in energy beside many of their compounds, so one that has been made can seem unstable, most of all where that element is among its competing phases.", "Plain r²SCAN's moments in the antiferromagnetic metals that we tested were about right where the measured ones are large, but 1 to 2 μB too high where those are about 2 μB or less. Plain r²SCAN also gives moments, small or large, to many metals that have no magnetic order."], "caution": "Some of these results are doubtful; see the notes after them.", "structure": {"cell": {"a": 6.014}, "sites": [["Mg", "4a", 0, 0, 0], ["Co", "4c", 0.25, 0.25, 0.25], ["Ir", "4d", 0.75, 0.75, 0.75], ["Ga", "4b", 0.5, 0.5, 0.5]], "relaxed_in": "r²SCAN", "starting_structure": "a calculated one from the Open Quantum Materials Database"}, "values": {"magnetic_order": "antiferromagnetic", "kind_of_order_is_decided_in_this_method": true, "net_moment_μB_per_formula_unit": 0.0, "site_moments_μB": {"Co": [1.36, -1.36]}, "with_spin_orbit": {"sizes_of_spin_moments_μB": {"Co": 1.34}}, "without_it_on_the_same_k_points": {"sizes_of_spin_moments_μB": {"Co": 1.35}}, "list_of_orders": [{"order": "the ground state's order (spins opposed in half of the Co–Co pairs at 4.23 Å and all at 5.98 Å)", "energy_meV_per_magnetic_atom": -165}, {"order": "spins opposed in 2/3 of the Co–Co pairs at 4.23 Å and 1/3 at 5.98 Å", "energy_meV_per_magnetic_atom": -20}, {"order": "parallel spins (0.8 μB on Co)", "energy_meV_per_magnetic_atom": 0}, {"order": "no moments", "energy_meV_per_magnetic_atom": 2.7}]}, "ground_state": {"method": "r²SCAN", "program": "dft", "energy_above_hull_meV_per_atom": 86}, "notes_on_the_results": {"notes": ["By their coarse meshes of k-points, the list's energies can be several meV off.", "Spins are opposed in half of the Co–Co pairs at 4.25 Å and in all at 6.01 Å. The spins form alternating (111) layers, 3.5 Å apart.", "This is the lowest state found from six collinear starts. The list's distances and energies, per Co, are from rougher runs with fewer k-points, on the structure relaxed from parallel spins. With the two compared states relaxed and with the full k-points, this state lies 182 meV per Co below parallel spins. The list leaves out further states, from +50 up."]}}